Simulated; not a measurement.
{"formula": "CuMg6MnO8", "space_group": "P4/mmm", "property": "magnetic ground state among collinear orders", "method": {"name": "r²SCAN+U (U = 1.7 eV on Mn)", "program": "dft", "known_error": "On oxides and halides with a U in our tests, it told rightly whether a magnet has a net moment or is an antiferromagnet in 158 of 184, missed measured ordered moments by 0.3 μB on average, and gave an order to 10 of 11 that really have none. Its competing phases and elements may have used one too. Put on one zero, their energies agreed within 0.13 meV per atom in nine of ten, but about one magnetic run in fifty ended in another state."}, "notes": ["The moments are spins alone, and a site's is that within a sphere whose radius is about 0.4 of its atom's shortest bond.", "A label such as O2 counts that element's sites, in the structure's order.", "Moments that are too large can reverse the polarisation's sign, as they do in iron.", "r²SCAN binds monovalent Cu in oxides too weakly against divalent Cu and the metal, by about 0.1 eV for each Cu atom in our test against measurement. So it makes Cu₂O unstable against CuO and Cu, though the real one is stable."], "caution": "Some of these results are doubtful; see the notes after them.", "values": {"magnetic_order": "ferromagnetic", "kind_of_order_is_decided_in_this_method": false, "net_moment_μB_per_formula_unit": 5.47, "magnetisation_T": 0.42, "site_moments_μB": {"Cu": 0.52, "Mn": 4.03, "O2": 0.12, "O3": 0.03, "O4": 0.05}, "spin_polarisation_at_fermi_level_percent": -43, "list_of_orders": [{"order": "parallel spins", "energy_meV_per_magnetic_atom": 0}, {"order": "spins opposed in none of the Cu–Mn pairs at 2.98 Å, none of the Cu–Cu pairs at 4.21 Å, none of the Mn–Mn pairs at 4.21 Å and all of the Cu–Cu pairs at 8.56 Å", "energy_meV_per_magnetic_atom": 0.2}, {"order": "Cu opposed to Mn (spins opposed in all of the Cu–Mn pairs at 2.98 Å, none of the Cu–Cu pairs at 4.21 Å, none of the Mn–Mn pairs at 4.21 Å and none of the Cu–Cu pairs at 8.56 Å)", "energy_meV_per_magnetic_atom": 9.8}]}, "structure": {"cell": {"a": 4.215, "c": 8.56}, "sites": [["Cu", "1a", 0, 0, 0], ["Mg", "1b", 0, 0, 0.5], ["Mg", "1d", 0.5, 0.5, 0.5], ["Mg", "4i", 0, 0.5, 0.2525], ["Mn", "1c", 0.5, 0.5, 0], ["O", "2e", 0, 0.5, 0.5], ["O", "2f", 0, 0.5, 0], ["O", "2g", 0, 0, 0.2562], ["O", "2h", 0.5, 0.5, 0.2553]], "relaxed_in": "r²SCAN+U (U = 1.7 eV on Mn)", "starting_structure": "a calculated one from the Materials Project"}, "ground_state": {"method": "r²SCAN+U", "program": "dft", "energy_above_hull_meV_per_atom": 66}, "notes_on_the_results": {"notes": ["By their coarse meshes of k-points, the list's energies can be several meV off.", "The polarisation is averaged over about 0.1 eV, and is negative since it favours the minority spin.", "Another structure of this formula, one from the Materials Project in space group P4/mmm too but with its atoms arranged differently, lies 10 meV per atom below the crystal.", "The magnetic order is undecided, since the lowest states are too close to rank with confidence. One of them has opposed spins and no net moment, and the values are for another. The pairs that O bridges at over 140° are Cu–O–Cu at 4.21 Å (180°); and Mn–O–Mn at 4.21 Å (180°).", "This is the lowest state found from ten collinear starts. The list's distances and energies, per Cu or Mn atom, are from rougher runs with fewer k-points, on the structure relaxed from parallel spins. With the full k-points, and relaxed only where that promised a gain, the best other state lies 0.2 meV per Cu or Mn atom higher. The list leaves out further states, from +9.9 up.", "The electrons with a U may settle in several states, and this is the lowest that a search found in this cell.", "The ground state's Fermi level lies about 1.2 eV below a gap of about 1.3 eV, with 1 hole between them for every 16 atoms.", "The crystal comes out as a metal with its U, which suits insulators: a U favours moments, and an order of charges or orbitals that would open a gap can be missed."]}}